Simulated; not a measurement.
{"formula": "AgCuCdSiS4", "space_group": "I-4", "property": "point defect", "of": {"defect": "In on Cd's site"}, "method": {"name": "r²SCAN supercell at one k-point, searched from several starting structures in PBEsol, corrected for its size, and set against HSE06's band edges", "program": "VASP 6.6.1, with our DFT code for the band edges and the permittivity, and pydefect 0.10.1 for the correction", "known_error": "Twenty donors' levels were 0.15 eV from measured ones on average, but the seven deeper than 0.1 eV were 0.4 off and the worst 1.4; formation energies were 0.5 eV off for Schottky and Frenkel pairs, nearly all in halides, and a like calculation of neutral oxygen vacancies was 0.8 eV off."}, "notes": ["Charges from +1 to −1 were calculated, in a supercell of 48 atoms whose images lie 10.3 Å apart. There, at one mean-value k-point, away from Γ, VASP relaxed ten defect structures with PBEsol, and then, with r²SCAN, the best at each charge that the defect held. A relaxation stops, often at its first step in the second functional, once it is predicted to gain under 4 meV more in the first or 8 meV in the second, and that gain is counted. One that runs out of steps may have up to 50 meV left. The size correction (after Kumagai and Oba) uses a static permittivity of 8.5 to 9.9 by axis.", "Only the nearest neighbours are listed, so longer bonds may be left out.", "The remaining notes are on the crystal's structure and ground state.", "r²SCAN puts Cu's and Ag's filled d levels too high, so such a compound's gap is typically 0.6 to 1.1 eV too narrow, and can close."], "caution": "Some of these results are doubtful; see the notes after them.", "values": {"host_band_gap_eV": 2.12, "stable_charges": null, "transition_levels": [{"charges": "+1/0", "above_valence_band_eV": null, "below_conduction_band_eV": null}, {"charges": "0/-1", "above_valence_band_eV": null, "below_conduction_band_eV": null}], "formation_energy_with_fermi_level_at_valence_band_top_eV": {"+1": -0.49, "0": null, "-1": 2.82}, "formation_energy_with_fermi_level_in_mid_gap_eV": null, "growth_for_these_energies": {"favours_the_defect": "most", "chemical_potentials_from_elements_at_0_K_eV": {"In": -1.05, "Cd": -1.0}, "in_equilibrium_with": ["the phases into which the crystal would decompose, in its place", "elemental Ag", "solid Ag₂CdSiS₄ (structure by analogy)", "solid SiS₂ from the Materials Project", "solid Ag₂In₂SiS₆ from the Materials Project"]}, "unpaired_electrons": {"+1": 0, "0": 1, "-1": 0}}, "structure": {"cell": {"a": 5.555, "c": 10.663}, "sites": [["Ag", "2a", 0, 0, 0], ["Cu", "2b", 0, 0, 0.5], ["Cd", "2c", 0, 0.5, 0.25], ["Si", "2d", 0, 0.5, 0.75], ["S", "8g", 0.1992, 0.2644, 0.6291]], "relaxed_in": "r²SCAN", "starting_structure": "a calculated one from the Open Quantum Materials Database"}, "ground_state": {"method": "r²SCAN", "program": "our DFT code", "energy_above_hull_meV_per_atom": 11, "magnetic_order": "none"}, "notes_on_the_results": {"notes": ["Aligned by the mean electrostatic potential, HSE06's valence-band top lies 0.68 eV below r²SCAN's, and its conduction-band bottom 0.17 eV above r²SCAN's, whose gap is 1.27 eV with the supercell's settings. Unless it is said below, a deep level stays put while those edges move, so its depth changes by that edge's shift.", "The charges' crossing (+1/−1) lies 1.66 eV above the valence-band top.", "At a charge of +1, it has 4 S at 2.51 Å, where Cd had 4 S at 2.57 Å. At a charge of −1, it has 4 S at 2.87 to 2.93 Å, 1 Ag at 3.41 Å and 1 Cu at 3.47 Å, where Cd had 4 S at 2.57 Å, and lies 0.5 Å off the site. At a charge of 0 the defect has the localised electron. 35% of its orbital is on one In, with 41% in all on four S nearby. The In's 4 bonds to S, of 2.51 Å, lengthen by between 0.16 and 0.19 Å.", "These energies put the crystal 11 meV per atom above its competing phases of other formulas, which is within the functional's error, so it is taken as level with them, which narrows the chemical potentials' range or fixes them.", "The following capture's numbers are only for information, and aren't settled, since the energy of one of its two charges isn't. At a charge of 0 the defect can capture a hole from the valence-band top, which frees 1.42 eV. The atoms then move, by 3.1 amu^½ Å in mass-weighted distance, and give 0.51 eV to phonons, so the emission peaks at 0.91 eV. Of that relaxation, 0.09 eV is the correction for the cell's size, mostly for the ions' polarisation beyond it. The motion and its forces are only those within the cell. By the forces that set off that motion, the phonons' mean energy is 33 meV, and so the Huang–Rhys factor is 15. That makes the band 0.31 eV wide at half its height in the cold, and 0.41 eV at 300 K. The two states' parabolas cross 0.40 eV up, which is the classical barrier to capture without light. Any error in HSE06's gap passes into these energies.", "At a charge of 0 the electron is loosely trapped. In our tests such ones came out up to 1.1 eV deeper than in HSE06, so that charge's energy and levels aren't settled. That charge may be the lowest in mid-gap, so the energy there isn't settled.", "These numbers aren't settled, and are only for information. The charges that came out stable are +1, 0 and −1. With the Fermi level at the valence-band top, the formation energy came out at 0.92 eV at a charge of 0. A localised carrier's energy is from an orbital of the distorted cell without it, and moves with its band edge from r²SCAN to HSE06. Counted from the valence-band top, the runs put the level (+1/0) at 1.42 eV and the level (0/−1) at 1.89 eV. In mid-gap the formation energy came out at 0.56 eV.", "With the Fermi level less than 0.49 eV above the valence-band top its energy is below zero, so it would form until it had pushed the Fermi level back."]}, "run_times": {"this_property": ["Our DFT code, r²SCAN single point (8 atoms, 4×4×4 k-mesh): 8 s on 4 vCPUs (AMD EPYC).", "Our DFT code, HSE06 single point with band energies (8 atoms, 5×5×5 k-mesh, bands at 1 k-point): 57 s on 16 vCPUs (AMD EPYC).", "Our DFT code, r²SCAN single point with band energies (8 atoms, 128 k-points, bands at 4 k-points): 10 s on 4 vCPUs (AMD EPYC).", "Our DFT code, r²SCAN DFPT Γ-point phonons, permittivity and Born charges with their ground state (8 atoms, 128 k-points, further k-points of its own for the field's response): 43 s on 16 vCPUs (AMD EPYC).", "pydefect, finite-size charge corrections, 15 runs: 2 to 3 s each on 4 vCPUs (AMD EPYC), summing to 39 s.", "Its runs, timed or not, include those on the perfect crystal, and any on an element, but not those behind its hull of competing phases."]}}